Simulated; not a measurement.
{"formula": "Au6GaGe", "space_group": "P-1", "property": "Mössbauer parameters", "of": {"nucleus": "197Au"}, "method": {"name": "r²SCAN", "program": "dft", "known_error": "Those of linear gold(I) were 11 to 38% too small, and those of square-planar gold(III) up to 1.9 mm/s off, most of all where the measured one is near zero."}, "notes": ["Spin–orbit coupling is left out, which can move the gradients at and beside Au. In our tests it moved some heavy elements' by next to nothing, and Bi's in Bi₂Se₃ by over half.", "The remaining notes are on the crystal's structure and ground state.", "The crystal's structure is within 0.1 Å of space group C2/m."], "values": {"sites": {"Au1": {"isomer_shift_mm_per_s": null, "quadrupole_splitting_mm_per_s": -1.68, "Vzz_1e21_V_per_m2": -14.8, "asymmetry": 0.65, "Vzz_axis": "towards a neighbouring Au"}, "Au2": {"isomer_shift_mm_per_s": null, "quadrupole_splitting_mm_per_s": 0.76, "Vzz_1e21_V_per_m2": 6.69, "asymmetry": 0.7, "Vzz_axis": "at 28° to its shortest bond (to Ga)"}, "Au3": {"isomer_shift_mm_per_s": null, "quadrupole_splitting_mm_per_s": -1.7, "Vzz_1e21_V_per_m2": -15.1, "asymmetry": 0.62, "Vzz_axis": "towards a neighbouring Au"}}}, "structure": {"cell": {"a": 5.079, "b": 5.098, "c": 6.455, "alpha": 111.48, "beta": 111.46, "gamma": 90.83}, "sites": [["Au", "2i", 0.1049, 0.6729, 0.2464], ["Au", "2i", 0.2836, 0.2894, 0.4901], ["Au", "2i", 0.3321, 0.8995, 0.7533], ["Ga", "1a", 0, 0, 0], ["Ge", "1e", 0.5, 0.5, 0]], "relaxed_in": "r²SCAN", "starting_structure": "a calculated one from the Alexandria database"}, "ground_state": {"method": "r²SCAN", "program": "dft", "energy_above_hull_meV_per_atom": 73, "magnetic_order": "none"}, "notes_on_the_results": {"notes": ["The parameters are for atoms at rest. Velocities are for the γ ray of 77.3 keV. The splitting has the sign of eQVzz, for the ground level's tabulated quadrupole moment Q of +547 mb (Stone, IAEA, INDC(NDS)-0833, 2021). A site's number counts its element's sites in the structure's order.", "At Au1 the isomer shift comes out as +1.07 mm/s.", "At Au2 the isomer shift comes out as −0.08 mm/s.", "At Au3 the isomer shift comes out as +1.04 mm/s.", "By Löwdin's projections in the DFT code, Au1's d orbitals hold 9.68 electrons, and dxy + dx²−y² − (dxz + dyz)/2 − dz² is +0.01, with z along the axis of Vzz; Au2's d orbitals hold 9.73 electrons, and dxy + dx²−y² − (dxz + dyz)/2 − dz² is +0.04, with z along the axis of Vzz; Au3's d orbitals hold 9.68 electrons, and dxy + dx²−y² − (dxz + dyz)/2 − dz² is +0.01, with z along the axis of Vzz. These counts move charge from anions to cations, so they compare only between sites with like neighbours, and to about 0.03 electron. A positive imbalance makes Vzz more positive, but uneven p orbitals, which aren't counted, often outweigh it.", "The isomer shift is against a source in Pt, from the density at the nucleus by a straight line that is fitted to the measured shifts of 12 sites. It misses those by nearly a fifth of their range, so the shift isn't given as a value."]}, "run_times": {"this_property": ["r²SCAN single point with electric field gradients (8 atoms, 2,912 k-points): 73 s on 16 vCPUs (Intel Xeon).", "r²SCAN single point with electric field gradients on a coarser k-mesh as a check (8 atoms, 1,540 k-points): 72 s on 16 vCPUs (Intel Xeon).", "r²SCAN single point (8 atoms, 720 k-points): 26 s on 16 vCPUs (AMD EPYC).", "Together these used 46 vCPU-minutes."]}}